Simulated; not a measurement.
{"material": "amorphous La₀.₆Ga₀.₄O₁.₅ on monolayer WS₂", "family": "amorphous insulators on monolayer channels", "design": {"channel": "WS2", "host": "La", "guest": "Ga", "share": 0.4, "nitrogen": 0}, "what": "one cell of amorphous La₀.₆Ga₀.₄O₁.₅", "formula": "Ga16La24O60", "method": "Quenched from the melt with the learned potential PET-MAD, which also gave the vibrations, and relaxed with its cell in r²SCAN (our DFT code). The gap with vibrations is from one snapshot, so its difference from the gap at rest is noisy. A gap is at Γ. It passes over one filled level for every 20 anions, and up to as many empty ones that are spread over fewer than ten atoms. The optical permittivity is from r²SCAN in VASP.", "check_against_measurements": {"summary": "This method failed its check, against 20 barriers for holes by photoemission on MoS₂ and WS₂ of one or more layers. A change of insulator was 1.31 eV off (root mean square), where 0.5 was allowed and predicting no change gives 1.28. The values were 1.0 eV off, and the worst, one each of TiO₂ and ZnO, 2.5 eV. Three changes of channel on silica were 0.95 eV off, against 0.57. Six conduction edges by internal photoemission were from 0.4 eV too low to 1.4 eV too high. These figures are from before hydrogen was tethered to the anions in the melt. The channel's gap, which the barrier for electrons subtracts, is unchecked, as are the density, the permittivity and the bonds.", "properties": {}}, "caveats": ["By our own rule, a cell is partly crystallised if its cations' strongest Bragg peak is over half a perfect crystal's. Glassy ones have 0.15 to 0.4 of it, and some lie between.", "The hybrid's gaps of these glasses can miss those of real films by about 2 eV either way. Silica's is 9.9 eV against a measured 8.9 (Afanas'ev and Stesmans, 2000)."], "quench_ps": 13.8, "partly_crystallised": false, "density_g_cm3": 5.711, "optical_permittivity_zz": 3.842, "gap_ev": {"r2scan": 3.766, "hse06": 4.757, "dielectric_dependent_pbe0": 5.582, "dielectric_dependent_pbe0_with_vibrations": 5.296}, "cations": {"Ga": {"anions_around": 4.062, "median_bond_angstrom": 1.855}, "La": {"anions_around": 6.75, "median_bond_angstrom": 2.487}}, "largest_force_left_ev_angstrom": 0.025, "structure_from_learned_potential": {"lattice_angstrom": [[11.603, 0.0, 0.0], [0.0, 11.603, 0.0], [0.0, 0.0, 11.603]], "sites_fractional": [["O", 0.8934, 0.6394, 0.0895], ["La", 0.9362, 0.8222, 0.4633], ["O", 0.7851, 0.1028, 0.3497], ["O", 0.687, 0.0551, 0.5981], ["La", 0.4809, 0.0446, 0.6472], ["La", 0.8144, 0.1719, 0.704], ["O", 0.538, 0.0437, 0.4196], ["La", 0.1994, 0.2172, 0.3003], ["O", 0.0623, 0.6786, 0.5454], ["O", 0.9268, 0.0021, 0.7405], ["Ga", 0.3615, 0.5146, 0.6712], ["O", 0.2788, 0.3799, 0.6622], ["La", 0.0504, 0.3876, 0.0713], ["O", 0.8106, 0.3486, 0.4829], ["O", 0.1573, 0.7194, 0.9374], ["Ga", 0.5374, 0.6088, 0.8415], ["Ga", 0.4488, 0.9966, 0.2875], ["La", 0.2937, 0.8628, 0.8628], ["O", 0.2655, 0.6324, 0.7025], ["Ga", 0.5464, 0.3359, 0.8288], ["O", 0.7201, 0.8012, 0.1093], ["O", 0.3213, 0.636, 0.3941], ["La", 0.4651, 0.5052, 0.32], ["Ga", 0.1107, 0.0825, 0.074], ["O", 0.7353, 0.1605, 0.1183], ["O", 0.6623, 0.4757, 0.2001], ["O", 0.9743, 0.8864, 0.2671], ["O", 0.7287, 0.8618, 0.4031], ["O", 0.8591, 0.6718, 0.8581], ["La", 0.8176, 0.9816, 0.1865], ["La", 0.5922, 0.7329, 0.519], ["O", 0.1806, 0.2321, 0.0806], ["Ga", 0.3037, 0.3018, 0.5289], ["O", 0.4901, 0.1902, 0.8138], ["O", 0.5152, 0.7041, 0.276], ["O", 0.9179, 0.6386, 0.36], ["O", 0.1939, 0.0063, 0.9667], ["O", 0.9051, 0.2858, 0.8613], ["O", 0.8063, 0.742, 0.6056], ["La", 0.0661, 0.7431, 0.1169], ["La", 0.8754, 0.5471, 0.5372], ["Ga", 0.8219, 0.7515, 0.9944], ["Ga", 0.9654, 0.2986, 0.4661], ["O", 0.9788, 0.2066, 0.5949], ["O", 0.3081, 0.0358, 0.7394], ["O", 0.5882, 0.3276, 0.9827], ["La", 0.0766, 0.3645, 0.7245], ["O", 0.3241, 0.7422, 0.118], ["La", 0.7501, 0.6487, 0.2491], ["La", 0.287, 0.5693, 0.9959], ["O", 0.9203, 0.8814, 0.9968], ["O", 0.9977, 0.2964, 0.3093], ["O", 0.4708, 0.5317, 0.5588], ["O", 0.0463, 0.4295, 0.5135], ["O", 0.1154, 0.9307, 0.4735], ["O", 0.9572, 0.1137, 0.0755], ["O", 0.7283, 0.8559, 0.8567], ["La", 0.809, 0.4662, 0.8854], ["Ga", 0.7571, 0.7404, 0.7538], ["O", 0.5847, 0.3195, 0.3593], ["O", 0.4281, 0.6998, 0.904], ["O", 0.4557, 0.2416, 0.5437], ["Ga", 0.342, 0.7463, 0.2759], ["O", 0.1607, 0.0343, 0.2195], ["O", 0.6776, 0.5659, 0.4432], ["La", 0.0662, 0.6731, 0.7642], ["O", 0.1639, 0.759, 0.2994], ["Ga", 0.4934, 0.1989, 0.3925], ["La", 0.1165, 0.0497, 0.6522], ["O", 0.2966, 0.3842, 0.3888], ["La", 0.7732, 0.2969, 0.2632], ["O", 0.3947, 0.1502, 0.2794], ["O", 0.9263, 0.5026, 0.7253], ["O", 0.4283, 0.4851, 0.119], ["La", 0.1332, 0.5549, 0.3736], ["O", 0.3422, 0.8949, 0.3405], ["O", 0.4544, 0.4709, 0.8071], ["Ga", 0.1343, 0.9157, 0.3166], ["O", 0.5486, 0.9781, 0.1693], ["La", 0.6187, 0.3972, 0.5506], ["O", 0.4485, 0.8487, 0.6018], ["O", 0.1385, 0.1952, 0.7925], ["O", 0.1409, 0.5421, 0.1606], ["O", 0.1271, 0.4641, 0.9043], ["O", 0.7664, 0.0935, 0.9028], ["La", 0.5187, 0.8003, 0.068], ["Ga", 0.5759, 0.4604, 0.0689], ["La", 0.2585, 0.7832, 0.546], ["Ga", 0.8498, 0.2058, 0.9981], ["O", 0.68, 0.3563, 0.7443], ["Ga", 0.8541, 0.9587, 0.8717], ["O", 0.2132, 0.1769, 0.5004], ["O", 0.6302, 0.6475, 0.7216], ["O", 0.6329, 0.5721, 0.9653], ["O", 0.8531, 0.3572, 0.0702], ["La", 0.5784, 0.1057, 0.0019], ["Ga", 0.6981, 0.0142, 0.445], ["O", 0.1555, 0.8472, 0.7104], ["La", 0.2898, 0.1701, 0.8919], ["O", 0.4631, 0.9578, 0.9406]]}, "structure_after_r2scan": {"lattice_angstrom": [[11.936, 0.032, 0.378], [0.032, 11.741, 0.246], [0.378, 0.246, 11.24]], "sites_fractional": [["O", 0.8947, 0.6165, 0.0822], ["La", 0.9355, 0.8252, 0.4721], ["O", 0.7922, 0.1044, 0.3452], ["O", 0.6814, 0.065, 0.6009], ["La", 0.4896, 0.0295, 0.6811], ["La", 0.8165, 0.169, 0.6933], ["O", 0.548, 0.0394, 0.4127], ["La", 0.2216, 0.2358, 0.2909], ["O", 0.0538, 0.6791, 0.556], ["O", 0.9184, 0.9883, 0.7185], ["Ga", 0.3544, 0.498, 0.6728], ["O", 0.2783, 0.3593, 0.6813], ["La", 0.043, 0.408, 0.0867], ["O", 0.8174, 0.3428, 0.4774], ["O", 0.1611, 0.7255, 0.9575], ["Ga", 0.5235, 0.6064, 0.8342], ["Ga", 0.4634, 0.9948, 0.2851], ["La", 0.2859, 0.8761, 0.8776], ["O", 0.2563, 0.6147, 0.6842], ["Ga", 0.5435, 0.3429, 0.8339], ["O", 0.7243, 0.7863, 0.1122], ["O", 0.3145, 0.6506, 0.3874], ["La", 0.4594, 0.5146, 0.3316], ["Ga", 0.1068, 0.102, 0.0799], ["O", 0.7328, 0.1587, 0.1134], ["O", 0.6589, 0.4734, 0.1955], ["O", 0.9723, 0.8981, 0.2634], ["O", 0.7365, 0.8731, 0.3997], ["O", 0.8473, 0.6631, 0.8518], ["La", 0.8098, 0.9754, 0.1848], ["La", 0.5963, 0.7365, 0.5103], ["O", 0.1718, 0.2506, 0.0714], ["Ga", 0.3057, 0.2902, 0.5375], ["O", 0.4837, 0.202, 0.8272], ["O", 0.5575, 0.686, 0.3197], ["O", 0.9312, 0.648, 0.3537], ["O", 0.2044, 0.0233, 0.9823], ["O", 0.889, 0.2786, 0.8491], ["O", 0.799, 0.7406, 0.5995], ["La", 0.0414, 0.7388, 0.1299], ["La", 0.8743, 0.5472, 0.5452], ["Ga", 0.8244, 0.7351, 0.9935], ["Ga", 0.9714, 0.304, 0.4568], ["O", 0.9826, 0.204, 0.5857], ["O", 0.3025, 0.0457, 0.7375], ["O", 0.5947, 0.3356, 0.9858], ["La", 0.0659, 0.361, 0.7262], ["O", 0.3698, 0.74, 0.1169], ["La", 0.7479, 0.633, 0.2577], ["La", 0.2893, 0.5785, 0.0074], ["O", 0.9158, 0.8656, 0.9828], ["O", 0.0194, 0.3135, 0.2979], ["O", 0.4663, 0.5137, 0.5544], ["O", 0.0427, 0.4293, 0.5163], ["O", 0.1119, 0.9288, 0.4748], ["O", 0.9552, 0.1054, 0.0727], ["O", 0.7178, 0.8474, 0.856], ["La", 0.7961, 0.4576, 0.8939], ["Ga", 0.746, 0.7324, 0.7532], ["O", 0.5887, 0.31, 0.3599], ["O", 0.4179, 0.7054, 0.8877], ["O", 0.4492, 0.2262, 0.5494], ["Ga", 0.3242, 0.7662, 0.2676], ["O", 0.1547, 0.0627, 0.231], ["O", 0.6959, 0.556, 0.4609], ["La", 0.0745, 0.6628, 0.7769], ["O", 0.1683, 0.7877, 0.2754], ["Ga", 0.4961, 0.1909, 0.3955], ["La", 0.1152, 0.0492, 0.6491], ["O", 0.2983, 0.3903, 0.4019], ["La", 0.7709, 0.2899, 0.2607], ["O", 0.41, 0.1483, 0.2729], ["O", 0.9229, 0.4953, 0.7339], ["O", 0.4185, 0.4755, 0.1287], ["La", 0.1348, 0.5648, 0.3874], ["O", 0.3611, 0.8927, 0.3461], ["O", 0.444, 0.4695, 0.8142], ["Ga", 0.1184, 0.9334, 0.3118], ["O", 0.5538, 0.9694, 0.1523], ["La", 0.622, 0.3881, 0.5472], ["O", 0.4488, 0.8472, 0.6097], ["O", 0.1161, 0.1873, 0.7943], ["O", 0.1425, 0.5572, 0.171], ["O", 0.1219, 0.4795, 0.901], ["O", 0.7686, 0.0795, 0.9024], ["La", 0.5429, 0.8061, 0.0274], ["Ga", 0.5651, 0.4625, 0.0747], ["La", 0.2723, 0.7919, 0.5517], ["Ga", 0.8537, 0.1971, 0.9936], ["O", 0.6772, 0.3589, 0.7432], ["Ga", 0.8447, 0.9452, 0.86], ["O", 0.2123, 0.1788, 0.4952], ["O", 0.6256, 0.6445, 0.7154], ["O", 0.6135, 0.5796, 0.9631], ["O", 0.861, 0.3491, 0.0671], ["La", 0.5792, 0.1137, 0.0001], ["Ga", 0.6998, 0.0186, 0.4476], ["O", 0.1672, 0.8432, 0.7211], ["La", 0.2772, 0.1922, 0.8737], ["O", 0.4848, 0.9629, 0.9026]]}, "run_times": ["r²SCAN and HSE06 on the channel in our DFT code, 2 runs (3 to 12 atoms): 22 to 28 s each on 16 vCPUs (AMD EPYC, Intel Xeon).", "melt, quench and vibrations of the glass with PET-MAD, 6 runs (100 atoms): 925 to 2,149 s each on 4 vCPUs (AMD EPYC, Intel Xeon).", "r²SCAN relaxation of the glass in our DFT code, 6 runs (100 atoms): 144 to 600 s each on 16 vCPUs (AMD EPYC).", "levels of the glass in our DFT code, once with HSE06 and twice with dielectric-dependent PBE0, 6 runs (100 atoms): 343 to 1,923 s each on 16 vCPUs (AMD EPYC, Intel Xeon).", "melt and quench of the film with PET-MAD, 16 runs (122 atoms): 1,922 to 2,741 s each on 4 vCPUs (AMD EPYC).", "relaxation of the sheet on the film with PET-MAD and D3, 16 runs (158 atoms): 393 to 560 s each on 4 vCPUs (AMD EPYC).", "r²SCAN+rVV10 relaxation of the stack in our DFT code, 16 runs (158 atoms): 78 to 249 s each on 16 vCPUs (AMD EPYC, Intel Xeon)."]}